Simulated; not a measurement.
{"formula": "RbNaGeF6", "space_group": "P312", "property": "electric field gradients and quadrupole couplings", "method": {"name": "r²SCAN", "program": "dft", "known_error": "In our tests on 74 crystals, 83 quadrupole couplings of various elements lay typically 10% from the measured ones, and within 25% four times in five, though small ones can be far off."}, "notes": ["The gradients are for atoms at rest. Vzz is the tensor's principal value of largest size. A coupling is the size of eQVzz/h, for the isotope's tabulated quadrupole moment Q (Stone, IAEA, INDC(NDS)-0833, 2021).", "The remaining notes are on the crystal's structure and ground state.", "The gap of a halide in r²SCAN is typically 25 to 35% too narrow, by our tests."], "values": {"sites": {"Rb": {"Vzz_1e21_V_per_m2": -3.24, "asymmetry": 0.0, "isotope": "87Rb", "quadrupole_coupling_size_MHz": 10.5, "highest_NQR_line_MHz": 5.23}, "Na": {"Vzz_1e21_V_per_m2": 0.95, "asymmetry": 0.0, "Vzz_axis": "along c", "isotope": "23Na", "quadrupole_coupling_size_MHz": 2.38, "highest_NQR_line_MHz": 1.19}, "Ge": {"Vzz_1e21_V_per_m2": 0.33, "asymmetry": 0.0, "isotope": "73Ge", "quadrupole_coupling_size_MHz": 1.57, "highest_NQR_line_MHz": 0.261}, "F": {"Vzz_1e21_V_per_m2": 13.2, "asymmetry": 0.07}}}, "structure": {"cell": {"a": 5.589, "c": 5.758}, "sites": [["Rb", "1a", 0, 0, 0], ["Na", "1d", "1/3", "2/3", 0.5], ["Ge", "1f", "2/3", "1/3", 0.5], ["F", "6l", 0.4077, 0.0628, 0.6798]], "relaxed_in": "r²SCAN", "starting_structure": "a calculated one from the Alexandria database"}, "ground_state": {"method": "r²SCAN", "program": "dft", "energy_above_hull_meV_per_atom": 22, "magnetic_order": "none"}, "run_times": {"this_property": ["r²SCAN single point with electric field gradients (9 atoms, 7×7×7 k-mesh): 10 s on 4 vCPUs (Intel Xeon)."]}}